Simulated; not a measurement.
{"formula": "Y2MgIr3Ga4", "space_group": "P-4m2", "property": "Bader charges", "method": {"name": "r²SCAN, with Bader's analysis of the density", "program": "our DFT code", "known_error": "In our tests on over 100 crystals, our DFT code's and VASP's mean charges of an element differed by 0.01 e in the median, and by about 0.3 e at most, in perchlorates, where our DFT code's match a calculation with all the electrons."}, "notes": ["Sites are numbered by element in the order of the structure's list, and are given only where an element's atoms differ by 0.05 e or more.", "A Bader charge is not an oxidation state: in a salt it's usually smaller, and in an alloy it also counts how the atoms share the space.", "Our own script averages the atoms' charges, and gives any maximum of the density on a bond between two like atoms of a non-metal or metalloid to those atoms.", "Electrons between the atoms, as in an electride, count as an atom's unless the density has a maximum there.", "The values leave out spin–orbit coupling."], "values": {"mean_charges_e": {"Y": 1.8, "Mg": 1.56, "Ir": -1.76, "Ga": 0.03}, "charges_of_unlike_sites_e": {"Ir1": -1.82, "Ir2": -1.74, "Ga1": 0.47, "Ga2": 0.47, "Ga3": -0.41}, "mean_basin_volumes_Å3": {"Y": 15.4, "Mg": 5.7, "Ir": 26.7, "Ga": 16.5}}, "structure": {"cell": {"a": 4.019, "c": 11.317}, "sites": [["Y", "2g", 0, 0.5, 0.264], ["Mg", "1a", 0, 0, 0], ["Ir", "1b", 0.5, 0.5, 0], ["Ir", "2g", 0, 0.5, 0.6366], ["Ga", "1c", 0.5, 0.5, 0.5], ["Ga", "1d", 0, 0, 0.5], ["Ga", "2g", 0, 0.5, 0.8558]], "relaxed_in": "r²SCAN", "starting_structure": "a calculated one from the Alexandria database"}, "ground_state": {"method": "r²SCAN", "program": "our DFT code", "energy_above_hull_meV_per_atom": 91, "magnetic_order": "none"}, "run_times": {"this_property": ["Our DFT code, r²SCAN single point with Bader charges (10 atoms, 432 k-points): 41 s on 4 vCPUs (Intel Xeon)."]}}